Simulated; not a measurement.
{"formula": "C11H10BrNO2", "space_group": "P2_1", "property": "relaxed structure and formation energy", "method": {"name": "r²SCAN+rVV10", "program": "dft", "known_error": "On molecular and organic crystals with hydrogen in our tests, none with a Hubbard U, it put 14 formation energies 0.1 eV per atom below their measured enthalpies, and made volumes 5% too small, on average. Its competing phases and elements may have used any of our builds. Put on one zero, their energies agreed within 0.13 meV per atom in nine of ten, but about one magnetic run in fifty ended in another state."}, "notes": ["The hull is built from a list of measured and predicted phases of these elements, in the same method. Most of those were relaxed by a learned potential and then loosely by DFT, which in a few left the potential's cell as it was.", "The formation energy leaves out zero-point energy, which matters with so much hydrogen.", "The cohesive energy is relative to free atoms, and not to free molecules.", "An organic compound can lie far above the hull and still keep, since its bonds change only over high barriers.", "The groups are judged by their atoms' distances, and leave out bonds to metals.", "A label such as C1 counts that element's sites, in the structure's order.", "The formation energy is relative to graphite, H₂ molecules, O₂ molecules, N₂ molecules and solid Br₂.", "Our list of phases has no other structure of this formula, so none was compared.", "In a crystal of molecules, the gap in r²SCAN+rVV10 was typically 35 to 45% narrower than by G₀W₀ in our tests."], "caution": "Some of these results are doubtful; see the notes after them.", "values": {"formation_energy_eV_per_atom": -0.206, "energy_above_hull_meV_per_atom": 220, "cohesive_energy_eV_per_atom": 5.01, "band_gap_eV": 3.09, "gap_is_direct": false, "least_direct_gap_eV": 3.15, "density_g_per_cm3": 1.81, "volume_Å3_per_atom": 9.85, "magnetic_order": "none", "covalent_groups_of_non_metals_per_formula_unit": {"C11H10BrNO2": 1}, "dimensions_of_bonding": 0, "is_polar": true, "nearest_neighbours_Å": {"C–H": 1.08, "C–O": 1.21, "C–C": 1.38, "C–N": 1.39, "C–Br": 1.98}, "neighbours": {"C1 and C8": "3 C at 1.38 to 1.49 Å", "C2, C5, C7 and C10": "1 H at 1.08 Å and 2 C at 1.38 to 1.40 Å (C–C–C 117 to 121°)", "C3 and C11": "1 O at 1.21 to 1.22 Å, 1 N at 1.39 Å and 1 C at 1.48 to 1.49 Å", "C4": "2 H at 1.09 and 1.10 Å (108° apart), 1 N at 1.45 Å and 1 C at 1.52 Å (N–C–C 113°)", "C6": "2 H at 1.09 Å (110° apart), 1 C at 1.50 Å and 1 Br at 1.98 Å (C–C–Br 112°)", "C9": "2 H at 1.09 Å (107° apart) and 2 C at 1.50 and 1.52 Å (C–C–C 113°)", "H1, H2, H3, H4, H5, H6, H7, H8, H9 and H10": "1 C at 1.08 to 1.10 Å", "O1 and O2": "1 C at 1.21 to 1.22 Å", "N": "3 C (2 at 1.39 and 1 at 1.45 Å)", "Br": "1 C at 1.98 Å"}, "lowest_mixture_of_other_formulas": [{"formula": "C", "share_of_atoms": 0.42}, {"formula": "H2O", "space_group": "R-3", "share_of_atoms": 0.24, "formation_energy_eV_per_atom": -1.067, "structure_is_from": "the Materials Project"}, {"formula": "NH4Br", "space_group": "P-43m", "share_of_atoms": 0.24, "formation_energy_eV_per_atom": -0.6, "structure_is_from": "the Materials Project"}, {"formula": "CH4", "space_group": "I-43m", "share_of_atoms": 0.1, "formation_energy_eV_per_atom": -0.258, "structure_is_from": "the Materials Project"}], "energy_above_that_mixture_meV_per_atom": 220}, "structure": {"cell": {"a": 4.479, "b": 7.444, "c": 14.768, "beta": 89.85}, "sites": [["C", "2a", 0.0447, 0, 0.1969], ["C", "2a", 0.0721, 0.2719, 0.1138], ["C", "2a", 0.1076, 0.8585, 0.2644], ["C", "2a", 0.0847, 0.05, 0.7049], ["C", "2a", 0.1445, 0.7074, 0.9455], ["C", "2a", 0.139, 0.9074, 0.551], ["C", "2a", 0.1713, 0.1675, 0.1862], ["C", "2a", 0.1763, 0.4365, 0.861], ["C", "2a", 0.2028, 0.0697, 0.6086], ["C", "2a", 0.2745, 0.5385, 0.9332], ["C", "2a", 0.2652, 0.2545, 0.8297], ["H", "2a", 0.0967, 0.3714, 0.449], ["H", "2a", 0.1459, 0.5011, 0.2963], ["H", "2a", 0.0892, 0.1829, 0.5762], ["H", "2a", 0.1664, 0.4045, 0.1037], ["H", "2a", 0.2146, 0.7884, 1.0024], ["H", "2a", 0.2208, 0.9224, 0.4821], ["H", "2a", 0.2177, 0.9546, 0.7437], ["H", "2a", 0.3425, 0.2148, 0.2322], ["H", "2a", 0.4403, 0.1022, 0.609], ["H", "2a", 0.4463, 0.492, 0.979], ["O", "2a", 0.2932, 0.8563, 0.3242], ["O", "2a", 0.4525, 0.1537, 0.8609], ["N", "2a", 0.0873, 0.2176, 0.7546], ["Br", "2a", 0.3427, 0.6897, 0.5975]], "relaxed_in": "r²SCAN+rVV10", "before_relaxation": {"source": "a measured one from the Crystallography Open Database", "space_group": "P2_1", "cell": {"a": 4.841, "b": 7.34, "c": 15.095, "beta": 91.73}, "sites": [["C", "2a", 0.035, 0, 0.1962], ["C", "2a", 0.0748, 0.2707, 0.1127], ["C", "2a", 0.0905, 0.8571, 0.2635], ["C", "2a", 0.1075, 0.0493, 0.7045], ["C", "2a", 0.1392, 0.7119, 0.9434], ["C", "2a", 0.162, 0.9082, 0.554], ["C", "2a", 0.1679, 0.1646, 0.1828], ["C", "2a", 0.1813, 0.4427, 0.8592], ["C", "2a", 0.216, 0.0724, 0.6114], ["C", "2a", 0.2708, 0.5478, 0.9298], ["C", "2a", 0.2744, 0.2607, 0.8277], ["H", "2a", 0.0349, 0.3834, 0.4487], ["H", "2a", 0.0785, 0.5001, 0.2996], ["H", "2a", 0.1288, 0.1779, 0.5838], ["H", "2a", 0.1566, 0.3833, 0.1029], ["H", "2a", 0.1951, 0.7844, 0.9912], ["H", "2a", 0.2194, 0.9342, 0.4943], ["H", "2a", 0.2228, 0.9622, 0.7368], ["H", "2a", 0.3144, 0.202, 0.2197], ["H", "2a", 0.4134, 0.0949, 0.6154], ["H", "2a", 0.4156, 0.5095, 0.9672], ["O", "2a", 0.2654, 0.852, 0.3223], ["O", "2a", 0.4554, 0.163, 0.8578], ["N", "2a", 0.1038, 0.2203, 0.7537], ["Br", "2a", 0.359, 0.6913, 0.5986]]}}, "measured": ["Measured at an unlisted temperature: a = 4.841 Å, b = 7.340 Å, c = 15.095 Å and β = 91.73° (Cheng et al., Acta Crystallographica E, 2009; COD 2223760). The relaxed volume is 8.2% smaller. In the measured cell, the relaxed fractional coordinates put every atom but H within 0.15 Å of its measured place, and every H within 0.34 Å. A measured place of H is often rough, above all where it was found with X-rays, which hardly see H and put it too near the atom that it is bonded to."], "notes_on_the_results": {"notes": ["DFT reaches this structure both by itself and after a learned potential has taken the relaxation's first steps. No distortion of lower symmetry was looked for, except any that an order of spins or orbitals brings, so the crystal may be unstable against one.", "Its volume ends 8% smaller and its cell's a ends 7% shorter than in the measured structure from which it began. The calculation leaves out thermal and zero-point expansion.", "The strongest bonds, judged by their lengths, form separate C₁₁H₁₀O₂NBr groups, and the shortest contact between those is H–H at 2.16 Å. Between atoms other than H it is C–O at 3.10 Å.", "No moments survive from a start with parallel spins.", "The band gap is indirect, from the zone-boundary point k = (0.5, 0, 0.5) to a point near k = (0, 0.37, 0.5). The least direct gap lies at a point near k = (0, 0.39, 0). Here k is in the reciprocal axes of the conventional cell."]}, "run_times": {"relaxation_and_ground_state": ["The learned potential PET-MAD, first guess at the structure, which DFT may not use (50 atoms): 28 s on 4 vCPUs (Intel Xeon).", "r²SCAN+rVV10 single point, 2 runs (50 atoms, 24 k-points, spin-polarised): 14 to 16 s each on 16 vCPUs (AMD EPYC).", "r²SCAN+rVV10 relaxation, 5 runs (50 atoms): from 20 s (12 k-points, 7 steps) to 38 s (24 k-points, 13 steps) on 16 vCPUs, summing to 2.1 min.", "r²SCAN+rVV10 single point with band energies, 3 runs (50 atoms, 24 k-points): from 19 s (bands at 38 k-points) to 30 s (bands at 52 k-points) on 16 vCPUs (AMD EPYC), summing to 69 s.", "Together these used 62 vCPU-minutes."]}}